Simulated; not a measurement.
{"title": "On fluorinated monoclinic ZrO₂(-111), with 18.0 F per nm², one Zr atom takes 1 NH₃", "sort": "ligand addition", "process": "A model of a step in thermal atomic layer etching. Materials and reagents are varied systematically, so this pair needn't be a known or workable etch.", "surface": "fluorinated monoclinic ZrO₂(-111), with 18.0 F per nm². The reacting atom is one of the top Zr atoms, chosen for its bonds to F. As prepared it has 5 F and 3 O as neighbours, of which 1 F is terminal. But the starting surface here is a rebuilt form that a search found, 0.85 eV below the prepared one in r²SCAN+rVV10, in which the Zr atom has already come out onto the surface, 6.4 Å from its site, and has 6 F as neighbours. An O and an F have also traded sites 8 Å from that atom, which gives 0.2 eV of that gain.", "notation": "Each energy is that of its equation's right side less the left, so it's negative where energy is released. What isn't in square brackets is a gas.", "series": [{"series": "On fluorides and fluorinated surfaces, a metal atom takes 1 NH₃", "what_changes": "the surface", "here": "fluorinated monoclinic ZrO₂(-111), with 18.0 F per nm²"}, {"series": "On fluorinated monoclinic ZrO₂(-111), with 18.0 F per nm², one Zr atom takes 1 of a neutral base", "what_changes": "the ligand", "here": "NH₃"}, {"series": "On fluorinated monoclinic ZrO₂(-111), with 18.0 F per nm², one Zr atom takes one NH₃ after another", "what_changes": "their number", "here": 1}], "method": {"slab": "The slab was cut from the bulk crystal, with 3 trilayers, of which the lowest is held. Some of the top layer's O were each exchanged for two F, at places that were sought with the learned potential PET-MAD and ranked in r²SCAN+rVV10. That layer is an oxyfluoride, with about a quarter of the F below the surface. Its back has the same ending, which is held too. For this record DFT relaxed all but the 48 held atoms of the slab's 132 (Zr₃₆O₄₈F₄₈), in a periodic cell of 11.97 by 12.18 Å at 114° (1.33 nm²) that is 30 Å high.", "dft": "Plane-wave PAW DFT in our DFT code, with a cutoff of 570 eV (around which the plane waves fade out), the Γ point alone, Gaussian smearing of 0.02 eV and a dipole correction. Each gas is one molecule in a box, at the same cutoff. Structures were converged on r²SCAN+rVV10's own forces, to 0.03 eV/Å unless a doubt says otherwise, by our optimiser, in which a learned potential only chooses the next point. Each energy is then a single point with a search for lower electronic states, magnetic ones included. The values in HSE06-D3(BJ), rev-vdW-DF2, RPBE and ωB97M-V are such single points on r²SCAN+rVV10's structures, and not those methods' own minima or saddles. RPBE has no dispersion term, so can put a state that dispersion binds, as it does a large adsorbed molecule, far too high.", "search": "Each changed surface was searched with the potential PET-MAD-S 1.6, learned from r²SCAN without spin, with D3(BJ) added, in 480 to 768 relaxations from random starts, short hot dynamics, ligands placed anew and hops of anions. Only forms in which every ligand is whole and bonded to the reacting atom, and no other metal atom has moved by over 1.6 Å, were counted. Those counts include a deeper search, from new starts and with more moves of anions, for the starting surface, the surface with 1 NH₃ on its Zr atom and the surface without its Zr atom and 4 F. The prepared surface stays the start unless DFT puts another form over 0.1 eV lower. A further search began from a form of the state before that DFT had relaxed. The vacancy was also searched without the limit on moves, which found nothing over 0.1 eV below the given form. More starts were then made from these states' forms and their relatives' (with other ligands, or more or fewer, on this slab or a like one), and most were first relaxed and ranked with a second learned potential. Such a start led DFT to the given form of [the starting surface], [the surface with 1 NH₃ on its Zr atom] and [the surface without its Zr atom and 4 F]. This record's counts and times leave out that ranking, and the starts that weren't kept. Molecules' shapes and spins were searched with the learned potential OrbMol-v2. DFT relaxed the lowest one or few of each, and its own lowest is given. A lower form may exist."}, "known_errors": ["This sort of step hasn't been checked against measurements on surfaces.", "A search with twice the effort and another seed led DFT to a form of one of the changed surfaces over 0.1 eV lower in 11 of 46 repeated cases (by up to 1.33 eV). Those repeats were made without any deeper search. On halides, slabs with 1.5 to 2.1 times the atoms changed 12 cases' energies by 0.076 eV on average (2.1% of their mean size), and by at most 0.22. VASP, on the same structures and where it found the same total moments, changed 26 cases' energies by 0.035 eV on average (1.3% of their mean size), and by at most 0.18. A finer k-mesh changed 24 cases' energies by 0.007 eV on average (0.2% of their mean size), and by at most 0.08.", "With two or more ligands on the atom, one search alone can miss a far lower form. ", "Molecules and crystals passed our check of the changes between like cases, against measured or tabulated enthalpies, which include the vibrations that these energies lack. r²SCAN+rVV10's mean errors, with their shares of the enthalpies' mean size, were 0.17 eV (5%) for 19 sublimations of halides, 0.10 eV (9%) for 13 gaseous dimers and adducts, 0.31 eV (33%) for 9 gas reactions that each exchange two to four F for Cl (half of it from InF₃ alone) and 0.33 eV (35%) for 4 reactions that form gaseous acetylacetonates. In the first two groups its values mostly lie above the enthalpies. On r²SCAN+rVV10's structures the four shares were 4, 8, 50 and 52% in HSE06-D3(BJ); 11, 10, 39 and 46% in rev-vdW-DF2; 43, 42, 41 and 53% in RPBE; 4, 5, 35 and 24% in ωB97M-V.", "Energies are electronic ones, extrapolated to no smearing, with no zero-point, thermal or entropy terms and no spin–orbit coupling. They hold for this slab and coverage, and the slab's size wasn't varied for this case.", "These are differences between minima. No barrier was calculated, nor any decomposition of the ligands, and each gas is the one written molecule, though some would condense or form larger ones."], "values": [{"quantity": "energy to take up the last ligand", "definition": "[the starting surface] + NH₃ → [the surface with 1 NH₃ on its Zr atom]", "eV": {"r²SCAN+rVV10": -1.6, "HSE06-D3(BJ)": -1.58, "rev-vdW-DF2": -1.34, "RPBE": -0.32, "ωB97M-V": -1.66}, "agreement": "The 4 methods with dispersion agree on the sign, and span 0.32 eV, or 20% of r²SCAN+rVV10's value. RPBE, without dispersion, has the same sign as r²SCAN+rVV10."}, {"quantity": "energy for the atom to leave with its ligands", "definition": "[the surface with 1 NH₃ on its Zr atom] → [the surface without its Zr atom and 4 F] + ZrF₄(NH₃)", "eV": {"r²SCAN+rVV10": 3.2, "HSE06-D3(BJ)": 3.04, "rev-vdW-DF2": 2.5, "RPBE": 0.53, "ωB97M-V": 3.32}, "agreement": "The 4 methods with dispersion agree on the sign, and span 0.82 eV, or 26% of r²SCAN+rVV10's value. RPBE, without dispersion, has the same sign as r²SCAN+rVV10."}, {"quantity": "energy for the atom to leave as its plain halide", "definition": "[the starting surface] → [the surface without its Zr atom and 4 F] + ZrF₄", "eV": {"r²SCAN+rVV10": 2.66, "HSE06-D3(BJ)": 2.46, "rev-vdW-DF2": 2.09, "RPBE": 0.89, "ωB97M-V": 2.71}, "agreement": "The 4 methods with dispersion agree on the sign, and span 0.62 eV, or 23% of r²SCAN+rVV10's value. RPBE, without dispersion, has the same sign as r²SCAN+rVV10."}, {"quantity": "energy of the whole removal from this site", "definition": "[the starting surface] + NH₃ → [the surface without its Zr atom and 4 F] + ZrF₄(NH₃)", "eV": {"r²SCAN+rVV10": 1.6, "HSE06-D3(BJ)": 1.46, "rev-vdW-DF2": 1.16, "RPBE": 0.21, "ωB97M-V": 1.66}, "agreement": "The 4 methods with dispersion agree on the sign, and span 0.50 eV, or 31% of r²SCAN+rVV10's value. RPBE, without dispersion, has the same sign as r²SCAN+rVV10."}], "notes": ["With 1 NH₃, 1 of the surface's own O has changed site. That state's energy includes this, on which the methods can differ much."], "states": {"about": "All of these are r²SCAN+rVV10's, unless a key names another method. An atom's number is its place in the cell, and a bonded neighbour is any atom within about 1.3 times the sum of the covalent radii. A slab's gap and edges are those of the whole thin slab at its k-points, surface states and underside included, so they aren't the material's own. Where a molecule has no bound empty level, its LUMO is a state of its box. The dipole is the whole cell's, and is positive where its positive end is on top. Numbers differ from state to state. Positions are those of the reacting atom, its ligands and their bonded neighbours, or of the atoms around a vacancy, with the vacuum along +z.", "each": [{"state": "the starting surface", "formula": "Zr₃₆O₄₈F₄₈", "other_starts_relaxed_by_dft_lie_higher_by_eV": [0.19, 0.33, 0.33, 0.37, 0.37, 0.43, 0.43, 0.85], "bonded_neighbours_Å": {"Zr112": "F128 1.89, F131 1.89, F95 1.90, F124 2.22, F130 2.22, F127 2.24"}, "bonds_that_tie_it_to_the_surface_Å": {"Zr112": [2.22, 2.22, 2.24]}, "bader_charges_e": {"Zr112": 2.82}, "gap_eV": {"r²SCAN+rVV10": 4.6, "HSE06-D3(BJ)": 5.74}, "band_edges_from_the_vacuum_eV": {"r²SCAN+rVV10": {"highest_filled": -9.79, "lowest_empty": -5.18}, "HSE06-D3(BJ)": {"highest_filled": -10.65, "lowest_empty": -4.91}}, "dipole_e_Å": -0.2, "positions_Å": "F95 0.27 -3.77 18.82; Zr112 -0.48 -2.16 18.16; F124 -1.20 -0.70 16.65; F127 0.88 -2.41 16.40; F128 -1.99 -1.82 19.26; F130 -1.85 -3.40 16.92; F131 0.73 -0.84 18.77"}, {"state": "the surface with 1 NH₃ on its Zr atom", "formula": "Zr₃₆NH₃O₄₈F₄₈", "other_starts_relaxed_by_dft_lie_higher_by_eV": [0.32, 0.34, 0.44, 0.81, 0.88, 1.06, 1.11, 1.34, 1.35], "bonded_neighbours_Å": {"Zr112": "F95 1.89, F131 1.89, F130 2.06, F127 2.13, F124 2.15, N133 2.33"}, "bonds_that_tie_it_to_the_surface_Å": {"Zr112": [2.06, 2.13, 2.15]}, "ligands'_bonds_to_metal_atoms_Å": ["NH₃: N133–Zr112 2.33"], "rise_from_its_starting_place_Å": -0.15, "bader_charges_e": {"Zr112": 2.82, "N133": -1.17, "sum over the ligands": 0.14}, "gap_eV": {"r²SCAN+rVV10": 4.57, "HSE06-D3(BJ)": 5.71}, "band_edges_from_the_vacuum_eV": {"r²SCAN+rVV10": {"highest_filled": -8.47, "lowest_empty": -3.9}, "HSE06-D3(BJ)": {"highest_filled": -9.33, "lowest_empty": -3.62}}, "dipole_e_Å": 0.77, "positions_Å": "F95 0.64 -3.17 19.08; Zr112 -0.40 -2.02 18.01; F124 -1.08 -0.56 16.59; F127 0.95 -2.40 16.41; F130 -1.73 -3.24 17.02; F131 -1.55 -1.30 19.34; N133 1.04 -0.24 18.44; H134 0.80 0.57 17.88; H135 2.01 -0.44 18.21; H136 1.01 0.05 19.42"}, {"state": "NH₃", "formula": "NH₃", "bader_charges_e": {"N1": -1.05}}, {"state": "the surface without its Zr atom and 4 F", "formula": "Zr₃₅O₄₈F₄₄", "other_starts_relaxed_by_dft_lie_higher_by_eV": [0.06, 0.09, 0.1, 0.12, 0.15, 1.17, 1.21, 1.3, 1.33, 1.37], "bonded_neighbours_Å": {"F123": "Zr105 1.89", "F126": "Zr111 1.89", "F121": "Zr102 1.89", "Zr105": "F123 1.89, F99 2.23, O92 2.12, O109 2.15, O89 2.19, O86 2.23, O79 2.25", "F124": "Zr106 1.90", "Zr112": "F127 1.88, F117 2.12, F100 2.24, F114 2.41, O85 2.06, O109 2.15, O89 2.16", "Zr106": "F124 1.90, F119 2.19, O88 2.11, O108 2.13, O85 2.16, O91 2.25, O80 2.30"}, "gap_eV": {"r²SCAN+rVV10": 4.55, "HSE06-D3(BJ)": 5.69}, "dipole_e_Å": 0.01, "positions_Å": "Zr105 8.45 9.46 14.56; Zr106 14.61 13.20 14.60; Zr112 11.37 10.92 15.24; F121 5.50 10.90 16.69; F123 8.24 9.57 16.44; F124 14.81 12.93 16.47; F126 4.81 7.33 17.01"}, {"state": "ZrF₄(NH₃)", "formula": "ZrNH₃F₄", "bonded_neighbours_Å": {"Zr1": "F3 1.91, F5 1.92, F4 1.92, F2 1.92, N6 2.46"}, "bader_charges_e": {"Zr1": 2.76, "F2": -0.71, "F3": -0.71, "F4": -0.71, "F5": -0.71, "N6": -1.13}, "homo_lumo_gap_eV": {"r²SCAN+rVV10": 7.52, "HSE06-D3(BJ)": 8.75}, "positions_Å": "Zr1 7.90 7.49 7.75; F2 9.20 6.27 7.05; F3 6.46 6.28 8.14; F4 8.23 8.21 9.50; F5 7.04 8.66 6.49; N6 9.74 9.04 7.25; H7 9.46 9.73 6.57; H8 10.54 8.55 6.88; H9 10.04 9.54 8.08"}, {"state": "ZrF₄", "formula": "ZrF₄", "bonded_neighbours_Å": {"Zr1": "F5 1.90, F3 1.90, F2 1.90, F4 1.90"}, "bader_charges_e": {"Zr1": 2.75, "F5": -0.69}}]}, "run_times": ["r²SCAN+rVV10 relaxation in our DFT code, with the learned potential PET-MAD choosing the steps, 40 runs (127 to 136 atoms): 41 to 286 s each on 16 vCPUs (AMD EPYC, AMD EPYC 9755, Intel Xeon).", "r²SCAN+rVV10 single point in our DFT code, with a search for lower electronic states, 40 runs (127 to 136 atoms): 79 to 379 s each on 16 vCPUs (AMD EPYC, AMD EPYC 9755, Intel Xeon).", "search for low forms with the learned potential PET-MAD and D3(BJ), 9 runs (127 to 136 atoms): 965 to 5,855 s each on 16 vCPUs (AMD EPYC, Intel Xeon).", "search for low forms with the learned potential PET-MAD and D3(BJ), 2 runs (132 atoms): 2,909 to 4,368 s each on 32 vCPUs (AMD EPYC, Intel Xeon).", "rev-vdW-DF2 single point in our DFT code, with a search for lower electronic states, 4 runs (127 to 136 atoms): 92 to 159 s each on 16 vCPUs (AMD EPYC 9755).", "RPBE single point in our DFT code, with a search for lower electronic states, 4 runs (127 to 136 atoms): 79 to 93 s each on 16 vCPUs (AMD EPYC 9755).", "HSE06-D3(BJ) single point in our DFT code, with a search for lower electronic states, 4 runs (127 to 136 atoms): 18 to 22 s each on one H100.", "ωB97M-V single point in our DFT code, with a search for lower electronic states, 4 runs (127 to 136 atoms): 46 to 58 s each on one H100.", "search for a molecule's low forms with the learned potential OrbMol-v2, 3 runs (5 to 9 atoms): 13 to 17 s each on 8 vCPUs (AMD EPYC, Intel Xeon).", "r²SCAN+rVV10 relaxation of a molecule in our DFT code, with the learned potential OrbMol-v2 choosing the steps, 3 runs (4 to 9 atoms): 15 to 38 s each on 16 vCPUs (AMD EPYC, Intel Xeon).", "r²SCAN+rVV10 single point of a molecule in our DFT code, with a search for lower electronic states, 3 runs (4 to 9 atoms): 36 to 86 s each on 8 vCPUs (AMD EPYC, Intel Xeon).", "rev-vdW-DF2 single point of a molecule in our DFT code, with a search for lower electronic states, 3 runs (4 to 9 atoms): 20 to 56 s each on 8 vCPUs (AMD EPYC, Intel Xeon).", "RPBE single point of a molecule in our DFT code, with a search for lower electronic states, 3 runs (4 to 9 atoms): 12 to 32 s each on 8 vCPUs (AMD EPYC, Intel Xeon).", "HSE06-D3(BJ) single point of a molecule in our DFT code, with a search for lower electronic states (4 atoms): 23 s on 8 vCPUs (AMD EPYC).", "ωB97M-V single point of a molecule in our DFT code, with a search for lower electronic states (4 atoms): 68 s on 8 vCPUs (AMD EPYC).", "HSE06-D3(BJ) single point of a molecule in our DFT code, with a search for lower electronic states (9 atoms): 56 s on 16 vCPUs (AMD EPYC 9755).", "ωB97M-V single point of a molecule in our DFT code, with a search for lower electronic states (9 atoms): 110 s on 16 vCPUs (Intel Xeon).", "HSE06-D3(BJ) single point of a molecule in our DFT code, with a search for lower electronic states (5 atoms): 12 s on one H200.", "ωB97M-V single point of a molecule in our DFT code, with a search for lower electronic states (5 atoms): 14 s on one H200."]}